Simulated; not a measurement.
{"series": "on θ-TaN(0001), with a full layer of NH in the places of the next N: HfL₄ binds at N–H and loses L as HL", "what_changes": "the ligand L", "about": "These values are gathered from the members' own records, and the series may have further members that aren't given here. A pair of members is compared in the methods that have both. The methods disagree on it if two put it in opposite orders, each by more than any stated margin, and it's otherwise too close to tell if one is within that margin. Signs are counted likewise. A percentage is null where the mean size is within the margin. Agreement between methods doesn't show that they're right.", "quantities": [{"quantity": "the barrier from the lowest earlier minimum on the surface to the saddle, in eV", "methods_and_checks": ["Plane-wave PAW DFT on slabs in the DFT code, with no zero-point terms. A learned potential proposed the structures, r²SCAN+rVV10 converged them, and any other method is a single point on those. This sort of step missed our check against measurements. Against 4 measured apparent activation energies, of silanes with silica's OH and of water with Al–CH₃, with zero-point terms added, r²SCAN+rVV10 was off by 0.27 eV on average (31% of their mean size), and too low in 2. On the same structures the error was 0.26 eV (30%) in HSE06-D3(BJ), 0.28 eV (33%) in rev-vdW-DF2, 0.48 eV (56%) in RPBE. Of 5 differences over 0.3 eV between those cases, r²SCAN+rVV10 had the right sign in 3, and was off by 0.45 eV (55%) on average. One reference was measured in supercritical CO₂, and one is our slope through two measured rates. No barrier of a metal precursor, or on a nitride, was checked. As a rough test of energies, one molecule's ligand exchanges in r²SCAN+rVV10 released this share of a whole cycle's measured heat, which includes the film's condensation: 72% for Al₂O₃. RPBE has no dispersion term, so can put a state that dispersion binds, as it does a large adsorbed molecule, far too high. The methods' agreement is therefore also counted without it."], "members": [{"member": "Cl", "note": "Its own record lists a doubt. The program warned of one of its states in RPBE.", "r²SCAN+rVV10": 0.43, "rev-vdW-DF2": 0.41, "RPBE": 0.46}, {"member": "NMe₂", "note": "Its own record lists a doubt.", "r²SCAN+rVV10": 0.57, "rev-vdW-DF2": 0.77, "RPBE": 2.23}], "agreement": {"margin": 0.03, "all methods but RPBE": {"on_each_member's_sign": {"agree": 2, "disagree": 0}, "on_each_pair's_order": {"agree": 1, "disagree": 0}}, "all methods": {"on_each_member's_sign": {"agree": 2, "disagree": 0}, "on_each_pair's_order": {"agree": 1, "disagree": 0}}, "rev-vdW-DF2 against r²SCAN+rVV10": {"on_each_member's_sign": {"agree": 2, "disagree": 0}, "on_each_pair's_order": {"agree": 1, "disagree": 0}, "mean_difference": 0.09, "mean_absolute_difference_as_percent_of_the_mean_size": 22.0, "mean_absolute_difference_in_changes_between_members_as_percent_of_their_mean_size": 157.1}, "RPBE against r²SCAN+rVV10": {"on_each_member's_sign": {"agree": 2, "disagree": 0}, "on_each_pair's_order": {"agree": 1, "disagree": 0}, "mean_difference": 0.845, "mean_absolute_difference_as_percent_of_the_mean_size": 169.0, "mean_absolute_difference_in_changes_between_members_as_percent_of_their_mean_size": 1164.3}}}, {"quantity": "the largest rise on the whole way from the reactants to the products, any desorption included, in eV", "methods_and_checks": ["Plane-wave PAW DFT on slabs in the DFT code, with no zero-point terms. A learned potential proposed the structures, r²SCAN+rVV10 converged them, and any other method is a single point on those. This sort of step missed our check against measurements. Against 4 measured apparent activation energies, of silanes with silica's OH and of water with Al–CH₃, with zero-point terms added, r²SCAN+rVV10 was off by 0.27 eV on average (31% of their mean size), and too low in 2. On the same structures the error was 0.26 eV (30%) in HSE06-D3(BJ), 0.28 eV (33%) in rev-vdW-DF2, 0.48 eV (56%) in RPBE. Of 5 differences over 0.3 eV between those cases, r²SCAN+rVV10 had the right sign in 3, and was off by 0.45 eV (55%) on average. One reference was measured in supercritical CO₂, and one is our slope through two measured rates. No barrier of a metal precursor, or on a nitride, was checked. As a rough test of energies, one molecule's ligand exchanges in r²SCAN+rVV10 released this share of a whole cycle's measured heat, which includes the film's condensation: 72% for Al₂O₃. RPBE has no dispersion term, so can put a state that dispersion binds, as it does a large adsorbed molecule, far too high. The methods' agreement is therefore also counted without it."], "members": [{"member": "Cl", "note": "Its own record lists a doubt. The program warned of one of its states in RPBE.", "r²SCAN+rVV10": 0.47, "rev-vdW-DF2": 0.43, "RPBE": 1.08}, {"member": "NMe₂", "note": "Its own record lists a doubt.", "r²SCAN+rVV10": 0.57, "rev-vdW-DF2": 0.77, "RPBE": 3.11}], "agreement": {"margin": 0.03, "all methods but RPBE": {"on_each_member's_sign": {"agree": 2, "disagree": 0}, "on_each_pair's_order": {"agree": 1, "disagree": 0}}, "all methods": {"on_each_member's_sign": {"agree": 2, "disagree": 0}, "on_each_pair's_order": {"agree": 1, "disagree": 0}}, "rev-vdW-DF2 against r²SCAN+rVV10": {"on_each_member's_sign": {"agree": 2, "disagree": 0}, "on_each_pair's_order": {"agree": 1, "disagree": 0}, "mean_difference": 0.08, "mean_absolute_difference_as_percent_of_the_mean_size": 23.1, "mean_absolute_difference_in_changes_between_members_as_percent_of_their_mean_size": 240.0}, "RPBE against r²SCAN+rVV10": {"on_each_member's_sign": {"agree": 2, "disagree": 0}, "on_each_pair's_order": {"agree": 1, "disagree": 0}, "mean_difference": 1.58, "mean_absolute_difference_as_percent_of_the_mean_size": 302.9, "mean_absolute_difference_in_changes_between_members_as_percent_of_their_mean_size": 1930.0}}}, {"quantity": "the saddle's energy from the gas, in eV"}, {"quantity": "the adsorption energy, in eV", "methods_and_checks": ["Plane-wave PAW DFT on slabs in the DFT code, with no zero-point terms. A learned potential proposed the structures, r²SCAN+rVV10 converged them, and any other method is a single point on those. This sort of step missed our check against measurements. Against 4 measured apparent activation energies, of silanes with silica's OH and of water with Al–CH₃, with zero-point terms added, r²SCAN+rVV10 was off by 0.27 eV on average (31% of their mean size), and too low in 2. On the same structures the error was 0.26 eV (30%) in HSE06-D3(BJ), 0.28 eV (33%) in rev-vdW-DF2, 0.48 eV (56%) in RPBE. Of 5 differences over 0.3 eV between those cases, r²SCAN+rVV10 had the right sign in 3, and was off by 0.45 eV (55%) on average. One reference was measured in supercritical CO₂, and one is our slope through two measured rates. No barrier of a metal precursor, or on a nitride, was checked. As a rough test of energies, one molecule's ligand exchanges in r²SCAN+rVV10 released this share of a whole cycle's measured heat, which includes the film's condensation: 72% for Al₂O₃. RPBE has no dispersion term, so can put a state that dispersion binds, as it does a large adsorbed molecule, far too high. The methods' agreement is therefore also counted without it."], "members": [{"member": "Cl", "note": "Its own record lists a doubt.", "r²SCAN+rVV10": -1.57, "rev-vdW-DF2": -1.11, "RPBE": 0.61}, {"member": "NMe₂", "note": "Its own record lists a doubt.", "r²SCAN+rVV10": -1.03, "rev-vdW-DF2": -0.73, "RPBE": 0.88}], "agreement": {"margin": 0.03, "all methods but RPBE": {"on_each_member's_sign": {"agree": 2, "disagree": 0}, "on_each_pair's_order": {"agree": 1, "disagree": 0}}, "all methods": {"on_each_member's_sign": {"agree": 0, "disagree": 2}, "on_each_pair's_order": {"agree": 1, "disagree": 0}}, "rev-vdW-DF2 against r²SCAN+rVV10": {"on_each_member's_sign": {"agree": 2, "disagree": 0}, "on_each_pair's_order": {"agree": 1, "disagree": 0}, "mean_difference": 0.38, "mean_absolute_difference_as_percent_of_the_mean_size": 29.2, "mean_absolute_difference_in_changes_between_members_as_percent_of_their_mean_size": 29.6}, "RPBE against r²SCAN+rVV10": {"on_each_member's_sign": {"agree": 0, "disagree": 2}, "on_each_pair's_order": {"agree": 1, "disagree": 0}, "mean_difference": 2.04, "mean_absolute_difference_as_percent_of_the_mean_size": 157.3, "mean_absolute_difference_in_changes_between_members_as_percent_of_their_mean_size": 50.0}}}, {"quantity": "the reaction energy, in eV", "methods_and_checks": ["Plane-wave PAW DFT on slabs in the DFT code, with no zero-point terms. A learned potential proposed the structures, r²SCAN+rVV10 converged them, and any other method is a single point on those. This sort of step missed our check against measurements. Against 4 measured apparent activation energies, of silanes with silica's OH and of water with Al–CH₃, with zero-point terms added, r²SCAN+rVV10 was off by 0.27 eV on average (31% of their mean size), and too low in 2. On the same structures the error was 0.26 eV (30%) in HSE06-D3(BJ), 0.28 eV (33%) in rev-vdW-DF2, 0.48 eV (56%) in RPBE. Of 5 differences over 0.3 eV between those cases, r²SCAN+rVV10 had the right sign in 3, and was off by 0.45 eV (55%) on average. One reference was measured in supercritical CO₂, and one is our slope through two measured rates. No barrier of a metal precursor, or on a nitride, was checked. As a rough test of energies, one molecule's ligand exchanges in r²SCAN+rVV10 released this share of a whole cycle's measured heat, which includes the film's condensation: 72% for Al₂O₃. RPBE has no dispersion term, so can put a state that dispersion binds, as it does a large adsorbed molecule, far too high. The methods' agreement is therefore also counted without it."], "members": [{"member": "Cl", "note": "Its own record lists a doubt.", "r²SCAN+rVV10": -1.19, "rev-vdW-DF2": -0.79}, {"member": "NMe₂", "note": "Its own record lists a doubt.", "r²SCAN+rVV10": -1.43, "rev-vdW-DF2": -0.96, "RPBE": 0.93}]}]}